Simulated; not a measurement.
{"material": "amorphous SiO₂/largely crystalline HfO₂ with an oxide layer of 50% Sc and 50% Zr", "family": "dipole layers between amorphous silica and largely crystalline hafnia", "design": {"dopant": "Sc", "codopant": "Zr", "share": 50}, "added_cations_1e14_per_cm2": {"Sc": 3.63, "Zr": 3.63}, "method": "Learned potentials made this structure. NEP89 quenched the two films, and PET-MAD relaxed them, and then, with every mass set to 25 u, melted the middle of the stack at 5000 K, held it at 3200 K for 4.5 ps, cooled it to 1400 K in 9 ps and then to 100 K, and relaxed it. r²SCAN at 500 eV (PAW, Γ point, dipole correction) then relaxed it for up to 12 steps, towards 0.12 eV/Å. Atoms tagged 0 stayed where the potentials put them, and those tagged 2 moved as one body. The undoped stacks' and crystalline oxides' values were calculated beforehand in the DFT code, with the same PAW files. A threshold shift is the vacuum step of a blank, which is the same stack with a layer of HfO₂, less this stack's.", "check_against_measurements": "This method missed its check: for six elements, differences between mean shifts were 0.32 V off, where 0.25 was allowed and predicting no change gives 0.44. That supports a large change's direction, and not its size. The other quantities are unchecked. Measured with Sc alone, in other stacks: −0.05 V for a whole film of its oxide, with fixed charge taken out (Adachi et al., ECS Transactions 11(4), 157, 2007). No measured shift was compared for Zr.", "limits": "There is no silicon channel, gate metal or fixed charge, and the layer was put at the interface by hand. The potentials have no explicit long-range electrostatics. PET-MAD's energies favour large dipoles more than r²SCAN's do, so it probably exaggerates differences between layers. The slab's free faces can set its gap. The melt's height is fixed by an assumed volume for each oxide, which the added thickness mostly repeats.", "note": "This is one small glass. Its step scatters from glass to glass by 0.6 to 1.2 V, depending on the layer, so only the mean of many is a prediction. A state's shares are as the DFT code divides it among the atoms, and another division would give other shares.", "zero_of_the_shifts": "The blank only adds HfO₂ to HfO₂, which should shift nothing, yet its vacuum step lies 0.26 ± 0.05 V from that of the stack with no layer, for an unknown cause. So the zero of these shifts is unsure by about that much, and those from the blank were mostly more negative than the measured ones. This layer's mean shift is negative from the blank and positive from the stack with no layer, so the calculation doesn't show which way it moves a threshold.", "threshold_shift_of_all_cells_V": {"mean": -0.01, "standard_error": 0.059, "cells": 127, "mean_from_the_stack_with_no_layer": 0.251}, "r2SCAN": {"vacuum_step_hafnia_less_silica_eV": -1.432, "slab_gap_eV": 4.094, "highest_filled_state_shares": {"O": 0.95, "Si": 0.01, "Hf": 0.03, "Zr": 0.01, "Sc": 0.01}, "lowest_empty_state_shares": {"O": 0.4, "Si": 0.0, "Hf": 0.6, "Zr": 0.0, "Sc": 0.0}, "threshold_shift_V": -0.495, "largest_force_left_eV_per_angstrom": 0.1, "dopants": {"Sc": {"effective_coordination_number": 5.2, "oxygen_bond_angstrom": 2.106, "share_of_its_oxygens_on_Si": 0.2, "share_of_its_oxygens_on_Hf": 0.75}, "Zr": {"effective_coordination_number": 4.89, "oxygen_bond_angstrom": 2.046, "share_of_its_oxygens_on_Si": 0.4, "share_of_its_oxygens_on_Hf": 0.5}}, "Si_O_Si_bridges": 41, "oxygens_on_one_Si": 14, "O_O_bonds": 0}, "structure_from_the_learned_potentials": {"cell_angstrom": [10.5, 10.5, 29.0], "elements": "O O O O Si O O Si Si Si O O Si O O O O Si Si O O O O O Si Si O Si O O O O O Si Si Si O Si Si Si Si O O O O O O Si O O O O O O O O O O Si Si Si O O Si O O Si O O O Si O O O O O Hf O O Hf O O O O Hf O O O O O O O Hf O Hf O Hf O O Hf O O Hf Hf Hf Hf O Hf Hf O O Hf O O Hf O O O O O O Hf Hf O Hf O O O O O Hf Hf Hf O O Hf O Hf O O Hf O O O Zr O O O O O Sc O Sc O O Zr Zr O O O Zr Sc O Sc O O", "tags": "1011010000011000100100010110010101111111100011011001010111101110100100012111122221221221111122111222111211122112121221212111211212122222122112221111111111111111111111", "positions_angstrom": [[2.232, 6.552, 10.364], [8.428, 9.501, 7.413], [1.23, 2.618, 9.592], [1.152, 3.91, 12.014], [6.46, 1.243, 5.936], [6.715, 8.04, 19.718], [7.334, 5.438, 5.653], [0.918, 10.482, 6.45], [5.293, 10.36, 8.181], [8.407, 6.592, 6.112], [3.147, 2.494, 6.019], [8.434, 4.597, 13.4], [6.288, 7.902, 11.03], [2.041, 4.934, 5.99], [6.105, 4.55, 7.903], [6.341, 0.931, 7.529], [5.277, 0.11, 9.75], [0.314, 2.493, 8.263], [7.405, 8.448, 8.108], [0.826, 9.857, 12.717], [0.814, 1.424, 7.173], [8.409, 8.034, 5.281], [5.873, 8.886, 7.72], [4.545, 5.099, 10.147], [0.693, 5.272, 6.857], [5.084, 10.263, 12.575], [5.438, 1.256, 11.977], [3.574, 0.929, 6.065], [9.287, 2.164, 8.656], [5.37, 2.746, 9.682], [3.861, 0.274, 7.54], [3.545, 9.904, 12.183], [2.281, 0.068, 5.552], [0.554, 9.43, 9.264], [3.359, 7.458, 15.176], [2.106, 4.633, 13.18], [0.83, 1.269, 14.858], [0.774, 6.478, 9.638], [9.081, 1.295, 10.02], [8.434, 3.71, 14.766], [2.063, 10.344, 11.747], [7.872, 6.982, 7.604], [10.147, 10.115, 5.502], [5.003, 0.852, 5.266], [5.26, 10.309, 14.156], [0.099, 7.954, 9.671], [0.218, 3.897, 7.522], [5.918, 1.442, 10.453], [1.804, 9.887, 10.196], [9.927, 5.966, 6.086], [1.153, 6.205, 8.085], [4.707, 7.44, 10.928], [7.592, 0.254, 5.276], [2.003, 1.469, 11.808], [3.555, 4.084, 8.03], [7.538, 1.304, 10.419], [3.289, 5.485, 12.418], [7.142, 6.646, 11.581], [0.978, 2.54, 11.196], [6.264, 4.364, 6.271], [3.679, 6.172, 10.991], [9.79, 10.379, 9.697], [2.708, 3.489, 14.129], [4.898, 4.13, 8.944], [9.921, 1.928, 11.333], [6.743, 2.852, 5.822], [3.355, 4.049, 6.404], [1.101, 5.593, 14.053], [0.94, 9.397, 7.654], [4.732, 4.597, 5.716], [8.635, 9.6, 5.804], [7.204, 8.376, 9.727], [4.649, 9.571, 21.918], [9.176, 0.781, 20.026], [4.026, 2.527, 18.372], [9.644, 4.224, 15.759], [0.644, 5.585, 16.093], [7.418, 0.825, 23.678], [2.12, 9.569, 21.712], [0.878, 2.572, 23.3], [7.418, 7.827, 23.69], [10.098, 7.775, 20.069], [7.418, 4.32, 23.684], [4.974, 4.325, 23.726], [5.348, 2.505, 19.828], [4.974, 7.819, 23.729], [4.653, 2.574, 21.913], [1.412, 1.84, 17.677], [9.108, 9.713, 17.883], [4.61, 4.453, 20.034], [10.159, 5.702, 17.933], [2.506, 6.674, 16.358], [6.123, 2.572, 23.307], [9.896, 9.571, 21.921], [0.236, 2.556, 19.475], [4.79, 6.701, 17.989], [5.759, 6.303, 19.76], [4.976, 0.824, 23.729], [7.369, 6.08, 21.729], [6.121, 9.571, 23.31], [6.978, 5.523, 18.448], [1.214, 0.804, 19.914], [7.969, 1.104, 18.288], [0.873, 6.072, 23.303], [10.451, 9.65, 19.516], [8.641, 8.425, 16.276], [1.537, 4.044, 19.511], [3.535, 7.822, 22.198], [6.117, 6.073, 23.31], [9.453, 4.307, 20.086], [4.431, 9.752, 18.214], [8.782, 7.823, 22.211], [9.324, 2.558, 18.011], [7.368, 9.573, 21.725], [3.124, 7.923, 18.065], [4.652, 6.074, 21.91], [10.23, 4.326, 23.731], [6.688, 0.872, 16.722], [2.171, 7.825, 23.676], [4.008, 0.835, 20.202], [9.898, 6.075, 21.917], [0.402, 5.837, 19.79], [5.485, 9.51, 19.951], [6.753, 2.89, 18.408], [3.538, 4.323, 22.195], [4.048, 7.896, 20.106], [6.619, 8.571, 16.339], [2.124, 2.574, 21.712], [2.451, 7.905, 13.94], [2.171, 4.319, 23.669], [2.78, 0.71, 18.531], [3.54, 0.822, 22.195], [8.786, 4.324, 22.21], [10.231, 0.823, 23.729], [9.9, 2.576, 21.917], [0.876, 9.569, 23.302], [1.684, 9.358, 18.391], [8.788, 0.823, 22.207], [2.171, 0.82, 23.666], [8.056, 6.488, 16.241], [0.47, 8.169, 13.892], [2.122, 6.078, 21.716], [10.229, 7.82, 23.734], [7.373, 2.578, 21.723], [8.885, 5.817, 11.901], [10.15, 5.524, 10.313], [4.729, 4.486, 16.744], [6.182, 9.194, 12.01], [8.574, 2.153, 14.385], [3.869, 1.278, 16.227], [5.558, 2.729, 16.703], [7.123, 3.973, 15.793], [8.527, 4.494, 17.692], [2.137, 6.391, 18.876], [9.827, 7.29, 12.624], [6.057, 6.082, 16.411], [5.254, 10.036, 16.078], [10.497, 7.541, 15.767], [9.314, 9.453, 14.625], [4.797, 6.764, 14.958], [2.177, 2.344, 15.722], [3.199, 4.623, 18.193], [6.509, 0.715, 19.644], [9.833, 0.766, 13.836], [1.899, 4.149, 16.701], [3.592, 8.789, 16.123]]}, "structure_after_r2SCAN": {"cell_angstrom": [10.5, 10.5, 29.0], "elements": "O O O O Si O O Si Si Si O O Si O O O O Si Si O O O O O Si Si O Si O O O O O Si Si Si O Si Si Si Si O O O O O O Si O O O O O O O O O O Si Si Si O O Si O O Si O O O Si O O O O O Hf O O Hf O O O O Hf O O O O O O O Hf O Hf O Hf O O Hf O O Hf Hf Hf Hf O Hf Hf O O Hf O O Hf O O O O O O Hf Hf O Hf O O O O O Hf Hf Hf O O Hf O Hf O O Hf O O O Zr O O O O O Sc O Sc O O Zr Zr O O O Zr Sc O Sc O O", "tags": "1011010000011000100100010110010101111111100011011001010111101110100100012111122221221221111122111222111211122112121221212111211212122222122112221111111111111111111111", "positions_angstrom": [[2.344, 6.616, 10.346], [8.428, 9.501, 7.413], [1.283, 2.634, 9.556], [1.312, 3.951, 11.983], [6.46, 1.243, 5.936], [7.344, 8.144, 19.636], [7.334, 5.438, 5.653], [0.918, 10.482, 6.45], [5.293, 10.36, 8.181], [8.407, 6.592, 6.112], [3.147, 2.494, 6.019], [8.819, 4.596, 13.378], [6.415, 7.936, 11.054], [2.041, 4.934, 5.99], [6.105, 4.55, 7.903], [6.341, 0.931, 7.529], [5.307, 0.141, 9.748], [0.314, 2.493, 8.263], [7.405, 8.448, 8.108], [1.082, 9.817, 12.719], [0.814, 1.424, 7.173], [8.409, 8.034, 5.281], [5.873, 8.886, 7.72], [4.636, 5.19, 10.077], [0.693, 5.272, 6.857], [5.252, 10.322, 12.571], [5.555, 1.326, 11.986], [3.574, 0.929, 6.065], [9.287, 2.164, 8.656], [5.373, 2.768, 9.702], [3.861, 0.274, 7.54], [3.715, 9.988, 12.16], [2.281, 0.068, 5.552], [0.63, 9.46, 9.278], [3.85, 7.523, 15.147], [2.309, 4.663, 13.116], [1.332, 1.182, 14.98], [0.874, 6.514, 9.642], [9.137, 1.316, 10.038], [8.94, 3.73, 14.741], [2.23, 10.378, 11.699], [7.872, 6.982, 7.604], [10.147, 10.115, 5.502], [5.003, 0.852, 5.266], [5.533, 10.34, 14.139], [0.197, 7.985, 9.716], [0.218, 3.897, 7.522], [5.973, 1.468, 10.438], [1.926, 9.922, 10.158], [9.927, 5.966, 6.086], [1.153, 6.205, 8.085], [4.832, 7.499, 10.938], [7.592, 0.254, 5.276], [2.049, 1.495, 11.794], [3.555, 4.084, 8.03], [7.588, 1.316, 10.402], [3.482, 5.507, 12.363], [7.286, 6.718, 11.657], [1.049, 2.587, 11.163], [6.264, 4.364, 6.271], [3.801, 6.244, 10.955], [9.879, 10.409, 9.736], [2.904, 3.514, 14.056], [4.898, 4.13, 8.944], [9.99, 2.014, 11.3], [6.743, 2.852, 5.822], [3.355, 4.049, 6.404], [1.414, 5.714, 14.008], [0.94, 9.397, 7.654], [4.732, 4.597, 5.716], [8.635, 9.6, 5.804], [7.279, 8.388, 9.722], [5.496, 9.679, 21.904], [9.863, 0.912, 19.981], [4.652, 2.615, 18.356], [10.164, 4.27, 15.707], [1.166, 5.619, 16.088], [8.264, 0.932, 23.663], [2.966, 9.677, 21.698], [1.724, 2.679, 23.286], [8.264, 7.935, 23.675], [10.696, 7.884, 20.048], [8.264, 4.428, 23.67], [5.821, 4.433, 23.712], [6.005, 2.623, 19.776], [5.821, 7.927, 23.715], [5.5, 2.681, 21.899], [2.01, 1.915, 17.697], [9.69, 9.803, 17.878], [5.244, 4.551, 20.023], [10.694, 5.755, 17.906], [3.034, 6.725, 16.349], [6.969, 2.68, 23.292], [10.743, 9.678, 21.906], [0.849, 2.641, 19.444], [5.337, 6.754, 17.954], [6.36, 6.422, 19.706], [5.822, 0.932, 23.715], [8.215, 6.188, 21.714], [6.968, 9.679, 23.296], [7.523, 5.594, 18.394], [1.88, 0.91, 19.95], [8.598, 1.181, 18.234], [1.719, 6.18, 23.288], [11.078, 9.756, 19.488], [9.161, 8.445, 16.323], [2.148, 4.144, 19.476], [4.381, 7.929, 22.183], [6.964, 6.18, 23.296], [10.11, 4.38, 20.09], [5.02, 9.856, 18.168], [9.628, 7.931, 22.197], [9.926, 2.652, 17.979], [8.214, 9.681, 21.71], [3.704, 8.013, 18.037], [5.498, 6.181, 21.896], [11.076, 4.433, 23.717], [7.234, 0.932, 16.711], [3.018, 7.933, 23.662], [4.713, 0.928, 20.173], [10.744, 6.183, 21.902], [0.996, 5.918, 19.736], [6.137, 9.624, 19.877], [7.378, 2.985, 18.347], [4.384, 4.431, 22.18], [4.723, 8.004, 20.07], [7.138, 8.626, 16.317], [2.971, 2.682, 21.698], [2.881, 7.951, 13.953], [3.018, 4.426, 23.655], [3.398, 0.81, 18.566], [4.386, 0.93, 22.181], [9.632, 4.432, 22.195], [11.077, 0.931, 23.715], [10.747, 2.683, 21.903], [1.723, 9.677, 23.287], [2.296, 9.462, 18.393], [9.634, 0.931, 22.192], [3.017, 0.927, 23.651], [8.57, 6.517, 16.201], [0.87, 8.089, 13.882], [2.968, 6.186, 21.702], [11.075, 7.928, 23.719], [8.22, 2.685, 21.708], [9.067, 5.898, 11.916], [10.282, 5.537, 10.325], [5.265, 4.549, 16.685], [6.331, 9.26, 11.981], [9.092, 2.171, 14.395], [4.43, 1.392, 16.188], [6.106, 2.789, 16.666], [7.655, 4.009, 15.779], [9.036, 4.543, 17.626], [2.718, 6.496, 18.854], [10.085, 7.31, 12.653], [6.571, 6.144, 16.343], [5.785, 10.105, 16.053], [11.013, 7.576, 15.803], [9.754, 9.426, 14.675], [5.291, 6.835, 14.908], [2.672, 2.364, 15.717], [3.766, 4.727, 18.147], [7.188, 0.816, 19.628], [10.327, 0.717, 13.942], [2.446, 4.207, 16.679], [4.127, 8.839, 16.112]]}, "run_times": ["melt and quench of 2 cells with the learned potential PET-MAD, 64 runs (166 atoms): 2,042 to 5,586 s each on 4 vCPUs (AMD EPYC, Intel Xeon).", "r²SCAN relaxation, 128 runs (166 atoms): 121 to 901 s each on 16 vCPUs (AMD EPYC, Intel Xeon).", "HSE06 single point, 4 runs (166 atoms): 577 to 1,641 s each on 16 vCPUs (AMD EPYC, Intel Xeon)."]}